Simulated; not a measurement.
{"formula": "Sr2TaVO6", "space_group": "I4/m", "property": "lattice thermal conductivity", "of": {"temperature_K": 600}, "method": {"name": "the phonons' Boltzmann equation with three-phonon, four-phonon and isotope scattering but none by spins, and wave-like tunnelling between branches, on forces from r²SCAN+U", "program": "The DFT code, phono3py 4.13 and FourPhonon 1.3, with our own scripts for the force constants", "known_error": "Our test against measurement left out runs that failed such a check."}, "notes": ["Ta and V are ordered here on sites with like surroundings, over which a real sample may mix them at random. The conductivity is the ordered model's. Scattering by disorder is left out, so the disordered alloy's may be several times lower, above all where it mixes unlike masses.", "The forces are those of the antiferromagnetic state that was calculated, at 0 K. Heat that the spins carry is left out, and so is their scattering of phonons. That scattering would lower the lattice's part, above all where the spins are disordered. In our test at 300 K, MnF₂, MnO and MnTe, and NiO and Fe₂O₃ with a U, came out at 0.7 to 1.4 times their measured conductivities, but Cr₂O₃ at 3.4 times.", "An element's sites are numbered in the order in which the structure lists them.", "Wavevectors q are in the reciprocal axes of the conventional cell.", "The values leave out spin–orbit coupling.", "The remaining notes are on the crystal's structure and ground state.", "In our tests on oxides, the gap in r²SCAN with a U missed measured ones by 0.5 eV on average, and was about as often too wide as too narrow.", "r²SCAN+U can choose the wrong magnetic order, or give one to a crystal that really has none.", "With a U, an order of the d orbitals can distort a crystal far more than it really does."], "caution": "Some of these results are doubtful; see the notes after them.", "values": {"conductivity_W_per_m_K": null}, "structure": {"cell": {"a": 5.548, "c": 8.092}, "sites": [["Sr", "4d", 0, 0.5, 0.25], ["Ta", "2a", 0, 0, 0], ["V", "2b", 0, 0, 0.5], ["O", "4e", 0, 0, 0.2447], ["O", "8h", 0.2141, 0.286, 0]], "relaxed_in": "r²SCAN+U (U = 1 eV on V)", "starting_structure": "a calculated one from the Open Quantum Materials Database"}, "ground_state": {"method": "r²SCAN+U", "program": "dft", "energy_above_hull_meV_per_atom": 0, "magnetic_order": "antiferromagnetic"}, "notes_on_the_results": {"notes": ["Those differ slightly, which adds to the error of any difference between the runs, and can by itself fail a check.", "The conductivity isn't settled, since the fitted force constants miss the cubic forces by 37.1%, where the limit is 25%. That is a failure of the fit, which in a magnet or a metal can come of the electrons changing their state as the atoms move.", "The solution itself came to 2.76 W/(m K), as a mean over directions. That and the figures below may be far off, and count as no values. The force constants were fitted to the forces in 64 randomly displaced supercells, with Born charges found by perturbation theory with PBEsol+U, on the crystal as relaxed in that, with a U of 2.4 eV on V.", "By direction, the solution came to 2.68 W/(m K) in the plane of a and b, and 2.92 along c.", "The heat capacity is 3.12 MJ/(m³ K). In displacements as large as classical thermal motion's, the cubic forces are 21% of the harmonic ones. The strongest bonds set that figure, which says little of a loosely held atom. Over all the modes, most of which carry little heat, the phonons' widths are on average 5.8% of their frequencies. Four-phonon collisions make 17% of the scattering of those that carry the heat.", "Half of the heat is carried by phonons below 87 cm⁻¹, and nine tenths below 356, in a spectrum that reaches 833 and whose widest gap runs from 761 to 803. Half is carried by free paths of over 3.6 nm, in modes that hold 2.2% of the heat capacity. Half is carried by phonons that are faster than 2.9 km/s, and half by those that live longer than 1.6 ps. These medians follow whichever modes still carry the heat, so more scattering can raise them.", "By frequency, in steps of 50 cm⁻¹ from zero, the shares of the heat are 26, 29, 10, 11, 4, 5, 4, 4, 1 and 1%, with 4% above 500. By branch, counted from the lowest at each wavevector, the first 6 carry 17, 18, 20, 3, 2 and 1%, and the other 24 together 39%.", "These are the 8 modes with the largest shares of the heat on this mesh of 810 wavevectors, each with its number of equivalent wavevectors, its frequency, speed and lifetime, and their joint share: branch 3 at q = (1/9, 0, 0), ×4, 44 cm⁻¹, 6.5 km/s, 9.2 ps, 5.1%; branch 3 at q = (1/9, 0, 1/5), ×8, 66 cm⁻¹, 5.9 km/s, 4.1 ps, 3.9%; branch 3 at q = (0, 0, 1/5), ×2, 47 cm⁻¹, 5.6 km/s, 12 ps, 3.2%; branch 2 at q = (1/9, 0, 0), ×4, 26 cm⁻¹, 3.8 km/s, 14 ps, 2.7%; branch 3 at q = (1/9, 1/9, 0), ×4, 62 cm⁻¹, 6.1 km/s, 5.5 ps, 2.4%; branch 2 at q = (1/9, 0, 1/5), ×8, 39 cm⁻¹, 3.4 km/s, 7.5 ps, 2.4%; branch 1 at q = (1/9, 0, 0), ×4, 21 cm⁻¹, 3.3 km/s, 13 ps, 1.9%; branch 2 at q = (0, 0, 1/5), ×2, 30 cm⁻¹, 3.5 km/s, 15 ps, 1.6%. The modes nearest Γ also stand for the longer waves that the mesh misses, so their shares, and those of the lowest frequencies, depend on the mesh. The four-phonon rates are sampled at random, so the lifetime and share of a mode that is scattered mostly that way can be far off.", "It would be 17% higher without four-phonon scattering, the same with one isotope of each element, and 1% lower by relaxation times, which treat every collision as resisting the flow. Tunnelling between modes gives 25% of it, or 0.69 W/(m K), which is left out of the shares of the heat above. Our own correction for the longest sound waves, which phono3py's mesh samples poorly, gives 9% of the conductivity. In grains of 100 nm, whose walls scatter every phonon, it is 2.49 W/(m K), or 90% as much. That includes 0.69 W/(m K) of tunnelling, which was calculated again with the walls' scattering added to the modes' widths. Of the heat in those grains, tunnelling aside, half is carried below 103 cm⁻¹ and nine tenths below 380, and the lowest three branches carry 49%. With tunnelling, the conductivity within such a grain is 2.44 W/(m K) along a, 2.44 along b and 2.60 along c. Tunnelling isn't calculated again for the mean values without four-phonon scattering and with one isotope of each element, but is held at 0.69 W/(m K).", "By the fitted force constants, the lowest optical mode at Γ is 64 cm⁻¹, with 94% of its kinetic energy on O (51% on O1 and 44% on O2); and the lowest mode of the waves that double the cell, at q = (1/2, 1/2, 0), is 66 cm⁻¹, with 65% of its kinetic energy on O (34% on O2 and 32% on O1) and 35% on Sr. A mode can be low because its atoms are heavy, so these shares needn't show which atom is held most loosely.", "At 600 K its phonons are strongly damped. Heat then also shifts their frequencies, which is left out, and can change the value by a third or more.", "A separate calculation of its harmonic spectrum, by frozen waves, found no imaginary mode at its own wavevectors.", "The remaining notes are on the crystal's structure and ground state.", "The crystal's relaxation began in space group C2/m with 10 atoms in the primitive cell, and ended within 0.03 Å of the higher symmetry of space group I4/m.", "Against the structure on which the magnetic orders were first compared, the lowest one's relaxation strains the crystal by up to 1.8% and shifts atoms by up to 0.21 Å."]}, "run_times": {"this_property": ["Drawing of randomly displaced supercells: 3 s on 4 vCPUs (AMD EPYC).", "r²SCAN+U single point, 61 runs (spin-polarised): from 77 s (60 atoms, 12 k-points) to 13 min (100 atoms, 12 k-points) on 16 vCPUs (AMD EPYC), summing to 3.6 h.", "r²SCAN+U single point, with its SCF unconverged, 5 runs (spin-polarised): from 8.8 min (80 atoms, 2×2×2 k-mesh) to 16 min (100 atoms, 2×2×2 k-mesh) on 16 vCPUs (AMD EPYC), summing to 62 min.", "r²SCAN+U single point, 5 runs (spin-polarised): from 14 min (100 atoms, 6 k-points) to 39 min (100 atoms, 2×2×2 k-mesh) on 32 vCPUs, summing to 2.0 h.", "r²SCAN+U single point, 2 runs (60 atoms, spin-polarised): 8.5 min (6 k-points) and 17 min (12 k-points) on 16 vCPUs (AMD EPYC).", "PBEsol+U single point, 4 runs (20 atoms, spin-polarised): from 11 s (24 k-points, light settings) to 20 s (36 k-points) on 4 vCPUs (AMD EPYC), summing to 62 s.", "PBEsol+U single point (20 atoms, 192 k-points, spin-polarised): 24 s on 16 vCPUs (AMD EPYC).", "PBEsol+U search for the lowest filling of the orbitals, 2 runs (20 atoms, 12 k-points, spin-polarised, light settings): 8 to 48 s each on 4 vCPUs (AMD EPYC).", "PBEsol+U relaxation, 2 runs (20 atoms, spin-polarised): 23 s (150 k-points, 2 steps) and 49 s (72 k-points, 8 steps) on 16 vCPUs (AMD EPYC).", "PBEsol+U single point with band energies, 2 runs (20 atoms, 150 k-points, spin-polarised): 25 s (bands at 74 k-points) and 40 s (bands at 275 k-points) on 16 vCPUs (AMD EPYC).", "PBEsol+U DFPT permittivity and Born charges with their ground state (20 atoms, 150 k-points, further k-points of its own for the field's response, spin-polarised): 3.5 min on 16 vCPUs (AMD EPYC).", "phono3py and FourPhonon, phonon Boltzmann transport with three-phonon scattering and randomly sampled four-phonon processes, after a fit of force constants to given forces (10 atoms, 810 three-phonon q-points): 3.5 min on 16 vCPUs (AMD EPYC).", "Together these used 148 vCPU-hours."]}}